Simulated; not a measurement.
{"formula": "FeAu2", "space_group": "I4/mmm", "property": "Mössbauer parameters", "of": {"nucleus": "197Au"}, "method": {"name": "r²SCAN", "program": "dft", "known_error": "Those of linear gold(I) were 11 to 38% too small, and those of square-planar gold(III) up to 1.9 mm/s off, most of all where the measured one is near zero. These runs use the DFT code's usual PAW data, as the ground state did."}, "notes": ["The hyperfine field rests on the calculated magnetic order, leaves out its orbital and dipolar parts, which can be as large, and isn't given as a value. It has hardly been tested at this nucleus, and may be several times off.", "Spin–orbit coupling is left out, which can move the gradients at and beside Au. In our tests it moved some heavy elements' by next to nothing, and Bi's in Bi₂Se₃ by over half.", "The gradients are those of the magnetic state, whose order, uneven filling of the orbitals or slight distortion can give a site a gradient or an asymmetry that the structure's symmetry forbids.", "The remaining notes are on the crystal's structure and ground state.", "r²SCAN puts the magnetic metals Cr, Fe and Co too low in energy beside many of their compounds, so one that has been made can seem unstable, most of all where that element is among its competing phases.", "r²SCAN can give a metal moments that are too large, or that the real one lacks, and can choose the wrong order."], "structure": {"cell": {"a": 2.839, "c": 11.892}, "sites": [["Fe", "2a", 0, 0, 0], ["Au", "4e", 0, 0, 0.3443]], "relaxed_in": "r²SCAN", "starting_structure": "a calculated one from the Alexandria database"}, "values": {"sites": {"Au": {"isomer_shift_mm_per_s": null, "quadrupole_splitting_mm_per_s": 0.33, "Vzz_1e21_V_per_m2": 3.1, "asymmetry": 0, "Vzz_axis": "along c", "contact_hyperfine_field_T": null}}}, "ground_state": {"method": "r²SCAN", "program": "dft", "energy_above_hull_meV_per_atom": 51, "magnetic_order": "antiferromagnetic"}, "notes_on_the_results": {"notes": ["The parameters are for atoms at rest. Velocities are for the γ ray of 77.3 keV. The splitting has the sign of eQVzz, for the ground level's tabulated quadrupole moment Q of +547 mb (Stone, IAEA, INDC(NDS)-0833, 2021).", "At Au the isomer shift comes out as +1.71 mm/s.", "At Au, a coarser mesh of k-points changes the quadrupole splitting by 0.03 mm/s.", "At Au the calculation gives a contact hyperfine field of size 100.8 T.", "By Löwdin's projections in the DFT code, Au's d orbitals hold 9.72 electrons, and dxy + dx²−y² − (dxz + dyz)/2 − dz² is 0.00, with z along the axis of Vzz. These counts move charge from anions to cations, so they compare only between sites with like neighbours, and to about 0.03 electron. A positive imbalance makes Vzz more positive, but uneven p orbitals, which aren't counted, often outweigh it.", "The isomer shift is against a source in Pt, from the density at the nucleus by a straight line that is fitted to the measured shifts of 12 sites. It misses those by nearly a fifth of their range, so the shift isn't given as a value."]}, "run_times": {"this_property": ["r²SCAN single point with electric field gradients (6 atoms, 4,000 k-points, spin-polarised): 20 s on 16 vCPUs (Intel Xeon).", "r²SCAN single point with electric field gradients on a coarser k-mesh as a check (6 atoms, 1,936 k-points, spin-polarised): 99 s on 4 vCPUs (Intel Xeon).", "r²SCAN single point (6 atoms, 2,304 k-points, spin-polarised): 24 s on 16 vCPUs (Intel Xeon).", "Together these used 18 vCPU-minutes."]}}